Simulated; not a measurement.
{"material": "amorphous In₈₃W₁₇ oxide", "nominal_atomic_percent": {"In": 30.13, "O": 63.7, "W": 6.17}, "how_its_cells_were_made": "The learned potential PET-MAD-S 1.6 cooled 6 melts of about 100 atoms (starting temperature 3000 to 3600 K) at 65 to 80 K/ps, with its pressure corrected to DFT's, to 45% of their starting temperature, and then to 300 K in a few ps. VASP, in r²SCAN+rVV10 without spin, then relaxed each glass's atoms and volume at 0 K. Springs kept the hot anions from pairing. So fast a quench leaves more disorder than a real glass has, and the composition may really crystallise or unmix.", "cell": "Number 5 of 6. One cell's values scatter about the glass's.", "atoms_in_the_cell": {"In": 30, "O": 63, "W": 6}, "structure": {"method": "A learned potential's quench, last relaxed in r²SCAN+rVV10 by our DFT code.", "cubic_cell_side_angstrom": 10.974, "positions_angstrom": {"In": [[2.74, 3.41, 0.86], [8.6, 1.33, 9.09], [5.52, 2.45, 8.9], [2.46, 8.13, 10.36], [3.61, 4.18, 5.83], [8.49, 7.64, 2.55], [3.02, 7.08, 6.69], [5.2, 5.66, 9.2], [10.38, 1.35, 1.5], [8.83, 8.82, 5.51], [7.0, 1.7, 0.74], [10.3, 4.09, 3.01], [6.68, 2.09, 6.01], [2.14, 1.38, 3.27], [10.77, 3.56, 6.9], [2.95, 1.4, 6.41], [9.73, 9.57, 10.66], [10.74, 3.8, 10.24], [0.93, 9.31, 6.91], [5.78, 7.07, 4.45], [0.09, 6.56, 0.89], [6.73, 10.75, 3.63], [7.94, 4.66, 0.54], [0.26, 6.49, 5.02], [2.4, 4.19, 8.85], [4.42, 10.93, 0.74], [0.67, 9.05, 2.88], [10.37, 6.7, 8.69], [2.72, 6.24, 2.91], [5.21, 3.43, 3.24]], "O": [[1.69, 8.33, 5.01], [2.36, 5.78, 5.14], [1.97, 3.19, 7.0], [8.91, 5.66, 2.21], [3.46, 2.49, 4.5], [7.63, 6.66, 5.55], [6.62, 3.48, 1.72], [1.58, 2.33, 10.2], [4.14, 3.81, 9.93], [7.31, 9.29, 6.85], [8.8, 0.61, 0.29], [3.03, 0.97, 8.51], [0.6, 10.8, 8.42], [6.99, 1.33, 7.81], [8.54, 10.85, 4.56], [4.58, 8.89, 1.09], [0.05, 0.04, 3.06], [9.61, 2.1, 3.5], [2.61, 10.21, 3.23], [7.5, 2.99, 10.07], [2.18, 8.16, 8.17], [4.72, 2.54, 6.86], [10.48, 7.63, 6.77], [8.59, 10.17, 9.0], [0.64, 5.79, 2.85], [2.74, 10.32, 6.11], [0.97, 1.35, 5.14], [10.06, 7.96, 4.01], [0.58, 5.02, 8.29], [5.83, 6.71, 2.26], [4.2, 7.0, 10.46], [7.65, 3.93, 5.69], [3.53, 1.61, 1.66], [3.88, 7.88, 3.56], [1.52, 4.92, 10.91], [3.7, 4.57, 2.27], [6.67, 6.9, 7.95], [9.67, 3.31, 1.02], [5.97, 8.95, 9.62], [1.84, 7.74, 1.54], [8.69, 7.78, 9.38], [5.22, 5.04, 4.76], [0.39, 0.07, 0.07], [1.01, 2.74, 2.17], [10.51, 4.56, 5.1], [9.51, 1.94, 6.19], [9.06, 5.22, 7.63], [4.56, 8.16, 5.9], [0.36, 7.95, 10.13], [7.36, 8.43, 0.88], [6.25, 0.07, 1.74], [3.71, 5.42, 7.68], [2.78, 10.24, 10.47], [5.48, 1.05, 10.36], [10.07, 8.51, 1.45], [6.35, 1.83, 4.07], [6.32, 4.41, 7.91], [9.71, 5.61, 10.5], [4.92, 10.46, 4.61], [10.45, 10.23, 5.81], [7.19, 8.62, 3.89], [10.24, 2.53, 8.71], [6.54, 6.07, 10.74]], "W": [[7.32, 8.64, 8.54], [10.13, 0.91, 4.86], [1.68, 0.52, 9.65], [5.78, 7.6, 0.72], [7.5, 5.31, 6.8], [3.52, 9.37, 4.65]]}}, "density": {"method": "The volume that VASP's r²SCAN+rVV10 gave after the learned potential's quench.", "known_error": "It was 4% from the measured density (root mean square) in 45 oxide glasses and dense films.", "g_per_cm3": 6.98}, "thermal_conductivity": {"method": "Calculated by the harmonic theory of Allen and Feldman, in r²SCAN+rVV10 without spin, by our plane-wave PAW DFT code. That relaxed the cell's atoms again at its volume, to 0.003 eV/Å, and found its force constants by perturbation theory, at 500 eV and Γ. They were interpolated to 4×4×4 wavevectors, with the long-ranged forces of the Born charges. A mode's diffusivity sums its couplings to the others by the heat flux, and we gave that sum's delta function a Gaussian's standard deviation of 1 meV, which is four spacings of the lower half of the modes. The modes have Bose–Einstein statistics, and the structure is frozen at every temperature. Anharmonicity, the long free paths of sound waves, any electrons' heat and a film's interfaces are left out.", "known_error": "It usually reads low, and it failed its check on films. For about 55 bulk oxide glasses at room temperature, it gave a median 0.8 of the measured value, and 0.65 to 1.1 for eight in ten. About a quarter of those were measured as diffusivities, which we multiplied by our own heat capacities. For 19 oxide and nitride films the median was 0.8 too, but that range was 0.5 to 1.6, and it predicted the changes between one laboratory's films no better than assuming none. In–Zn and In–Ga–Zn oxides read 0.45 to 0.75, and no oxide of Hf or Zr could be checked. Other temperatures are nearly unchecked, and the cold values can be much lower still, as Si₃N₄'s was at 100 K.", "at_300_k_w_per_m_k": 0.697, "along_x_y_and_z_at_300_k_w_per_m_k": [0.671, 0.716, 0.703], "by_temperature_w_per_m_k": {"100 K": 0.407, "150 K": 0.525, "200 K": 0.605, "250 K": 0.659, "300 K": 0.697, "400 K": 0.743, "500 K": 0.768, "600 K": 0.783}}, "dielectric_response": {"method": "Perturbation theory in r²SCAN+rVV10 by our DFT code, on a shifted 2×2×2 mesh, with the ions' part from the harmonic modes at Γ. One soft mode can dominate that part in a cell.", "known_error": "These weren't themselves checked against measurements. In 356 oxide cells both constants were a median 2% above those of a method in VASP, whose static constant erred by about 25% against measured oxides. That one was 1.6 to 1.8 times too high for five of nine films with much La or Zr, and only 0.4 to 0.6 of the four highest measured constants, those of Nb₂O₅, SrTa₂O₆, LaLuO₃ and a bismuth borate.", "electronic_dielectric_constant": 4.41, "static_dielectric_constant": 19.8, "mean_born_charges_e": {"In": 3.38, "O": -2.17, "W": 5.86}}, "run_times": ["r²SCAN+rVV10 relaxation, perturbation theory with a field and Allen–Feldman sums in our DFT code (99 atoms): 640 s on 16 vCPUs (AMD EPYC)."]}